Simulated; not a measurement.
{"material": "amorphous SiO₂/largely crystalline HfO₂ with an oxide layer of 75% Dy and 25% Cs", "family": "dipole layers between amorphous silica and largely crystalline hafnia", "design": {"dopant": "Dy", "codopant": "Cs", "share": 25}, "added_cations_1e14_per_cm2": {"Cs": 1.81, "Dy": 5.44}, "method": "Learned potentials made this structure. NEP89 quenched the two films, and PET-MAD relaxed them, and then, with every mass set to 25 u, melted the middle of the stack at 5000 K, held it at 3200 K for 4.5 ps, cooled it to 1400 K in 9 ps and then to 100 K, and relaxed it. r²SCAN in our DFT code at 500 eV (PAW, Γ point, dipole correction) then relaxed it for up to 12 steps, towards 0.12 eV/Å. Atoms tagged 0 stayed where the potentials put them, and those tagged 2 moved as one body. The undoped stacks' and crystalline oxides' values were calculated beforehand in our DFT code, with the same PAW files. A threshold shift is the vacuum step of a blank, which is the same stack with a layer of HfO₂, less this stack's. The learned potential is poor for open 4f shells, so it melted Y in place of Dy, and only the DFT relaxation tells the two apart. There Dy is trivalent, with its 4f electrons held in the core, so their levels are left out of the gap.", "check_against_measurements": "This method missed its check: for six elements, differences between mean shifts were 0.32 V off, where 0.25 was allowed and predicting no change gives 0.44. That supports a large change's direction, and not its size. The other quantities are unchecked. No measured shift was compared for Cs. Measured with Dy alone, in other stacks: about −0.25 V from a 1 nm cap, of which an unknown share reached the interface (Van Elshocht et al., Journal of Vacuum Science and Technology B 27, 209, 2009).", "limits": "There is no silicon channel, gate metal or fixed charge, and the layer was put at the interface by hand. The potentials have no explicit long-range electrostatics. PET-MAD's energies favour large dipoles more than r²SCAN's do, so it probably exaggerates differences between layers. The slab's free faces can set its gap. The melt's height is fixed by an assumed volume for each oxide, which the added thickness mostly repeats.", "note": "This is one small glass. Its step scatters from glass to glass by 0.6 to 1.2 V, depending on the layer, so only the mean of many is a prediction. A state's shares are as our DFT code divides it among the atoms, and another division would give other shares.", "caution": "Some of these results are doubtful; see the notes after them.", "zero_of_the_shifts": "The blank only adds HfO₂ to HfO₂, which should shift nothing, yet its vacuum step lies 0.26 ± 0.05 V from that of the stack with no layer, for an unknown cause. So the zero of these shifts is unsure by about that much, and those from the blank were mostly more negative than the measured ones.", "threshold_shift_of_all_cells_V": {"mean": -0.76, "standard_error": 0.079, "cells": 125, "mean_from_the_stack_with_no_layer": -0.489}, "r2SCAN": {"vacuum_step_hafnia_less_silica_eV": -2.914, "slab_gap_eV": 1.621, "highest_filled_state_shares": {"O": 0.94, "Si": 0.06, "Hf": 0.0, "Cs": 0.0, "Dy": 0.0}, "lowest_empty_state_shares": {"O": 0.4, "Si": 0.0, "Hf": 0.59, "Cs": 0.0, "Dy": 0.01}, "threshold_shift_V": 1.638, "largest_force_left_eV_per_angstrom": 0.117, "dopants": {"Cs": {"effective_coordination_number": 8.0, "oxygen_bond_angstrom": 3.209, "share_of_its_oxygens_on_Si": 0.73, "share_of_its_oxygens_on_Hf": 0.4}, "Dy": {"effective_coordination_number": 4.87, "oxygen_bond_angstrom": 2.245, "share_of_its_oxygens_on_Si": 0.54, "share_of_its_oxygens_on_Hf": 0.58}}, "Si_O_Si_bridges": 39, "oxygens_on_one_Si": 18, "O_O_bonds": 0}, "structure_from_the_learned_potentials": {"cell_angstrom": [10.5, 10.5, 30.0], "elements": "O O O O O O Si O Si Si Si O O O O O Si Si Si O O O O O O Si Si Si O O O Si O O O O Si O O O O Si O O O O Si Si O O Si Si O O Si O O O O O Si Si Si Si O O O Si O O O Si O O Hf O O Hf Hf Hf O O O Hf O O O O Hf O O O Hf O O Hf O O O O Hf O Hf O O Hf O O O O O O Hf Hf Hf O Hf Hf O O O Hf Hf O Hf O O O Hf O Hf O O O O O O O O Hf Hf O O Hf Cs Dy O Dy O O O O O Cs Dy Dy Dy Dy O O O O", "tags": "010001100100101110101101100111011110100001101111011100001100000110101010222211121121122122122121222111221222211122111111122211121211212121222211111111111111111111", "positions_angstrom": [[2.609, 7.785, 8.462], [7.65, 7.017, 9.962], [5.663, 5.964, 8.679], [4.306, 8.141, 6.513], [8.296, 1.01, 6.35], [8.172, 5.16, 14.321], [5.839, 1.805, 9.687], [8.242, 5.737, 7.674], [5.286, 4.387, 8.612], [0.672, 0.636, 15.326], [10.488, 8.053, 6.627], [6.395, 3.799, 7.603], [1.734, 2.695, 12.531], [2.153, 3.563, 5.893], [5.643, 3.453, 9.886], [2.246, 0.171, 8.345], [0.871, 3.999, 12.113], [8.825, 5.439, 6.187], [1.233, 8.033, 9.383], [3.838, 4.085, 7.95], [4.263, 1.426, 9.562], [1.576, 5.356, 12.702], [0.274, 1.742, 6.183], [6.402, 1.341, 11.16], [5.569, 7.337, 11.698], [6.728, 1.001, 6.68], [0.624, 3.317, 6.428], [4.598, 7.993, 12.864], [1.711, 1.916, 15.425], [0.719, 9.498, 10.018], [6.477, 1.127, 8.308], [3.636, 10.449, 9.27], [5.364, 7.557, 14.286], [8.036, 7.868, 12.429], [5.618, 1.588, 13.891], [6.797, 8.0, 7.698], [0.104, 3.207, 9.488], [1.538, 8.068, 6.11], [9.853, 0.628, 8.378], [2.889, 5.972, 6.438], [6.051, 10.086, 6.256], [1.574, 6.943, 12.308], [0.924, 1.721, 10.024], [4.785, 4.361, 5.534], [4.452, 9.584, 13.146], [0.896, 4.207, 10.508], [5.608, 0.141, 17.442], [0.797, 0.377, 9.139], [9.567, 6.902, 5.889], [9.059, 3.083, 9.663], [7.175, 6.925, 11.502], [8.284, 4.385, 12.897], [9.976, 4.324, 5.858], [4.895, 9.647, 8.578], [7.15, 6.618, 8.491], [6.222, 2.207, 5.696], [7.134, 0.853, 20.99], [1.372, 7.105, 10.69], [7.487, 4.775, 5.424], [0.604, 3.731, 7.982], [3.409, 4.463, 6.416], [5.507, 8.925, 7.26], [6.265, 3.812, 5.982], [6.833, 1.502, 12.747], [3.163, 9.964, 10.723], [0.049, 7.833, 8.279], [9.827, 4.063, 12.611], [2.859, 7.511, 6.878], [7.542, 2.945, 12.946], [9.984, 9.557, 6.278], [7.385, 5.338, 11.903], [9.77, 0.587, 6.771], [8.887, 3.586, 22.562], [1.894, 8.837, 22.568], [7.138, 10.25, 23.047], [3.638, 1.191, 24.576], [7.231, 6.221, 17.084], [2.599, 1.41, 17.102], [1.949, 1.467, 20.715], [5.389, 2.338, 24.15], [7.351, 3.44, 17.034], [1.826, 5.11, 18.992], [3.643, 8.882, 24.527], [0.669, 9.328, 19.025], [3.687, 3.178, 17.393], [1.891, 6.115, 22.759], [7.14, 6.441, 24.571], [7.148, 5.524, 20.909], [7.139, 5.0, 23.046], [1.89, 3.587, 22.564], [8.507, 3.053, 19.346], [5.392, 3.584, 22.563], [3.639, 10.25, 23.05], [7.465, 7.915, 19.787], [8.889, 8.835, 22.565], [5.276, 1.62, 20.581], [0.141, 6.441, 24.573], [5.388, 0.863, 22.761], [7.14, 1.192, 24.572], [9.016, 5.61, 18.952], [8.781, 1.915, 17.296], [1.868, 0.691, 18.879], [8.888, 2.338, 24.147], [3.641, 3.632, 24.521], [0.106, 5.378, 20.968], [1.892, 7.586, 24.151], [1.89, 0.864, 22.76], [0.139, 1.192, 24.574], [3.641, 6.439, 24.572], [0.289, 2.639, 20.484], [5.726, 3.326, 19.502], [0.0, 2.971, 17.568], [0.14, 10.252, 23.05], [3.64, 5.0, 23.045], [8.887, 6.788, 20.624], [5.425, 4.821, 15.159], [3.887, 4.304, 19.089], [10.441, 4.117, 19.168], [3.396, 2.791, 20.325], [9.111, 0.5, 18.736], [6.864, 0.913, 16.701], [5.39, 7.587, 24.147], [1.89, 2.338, 24.149], [0.139, 8.883, 24.525], [7.136, 4.678, 18.621], [2.268, 8.089, 19.219], [0.194, 0.083, 20.898], [8.889, 0.862, 22.759], [1.768, 6.595, 20.435], [5.388, 8.835, 22.562], [6.774, 6.247, 15.15], [5.295, 5.726, 18.779], [5.39, 6.112, 22.757], [1.394, 10.244, 16.529], [7.137, 8.883, 24.522], [5.258, 0.567, 18.926], [7.14, 3.634, 24.523], [3.619, 5.736, 20.867], [0.137, 3.634, 24.52], [0.139, 5.002, 23.046], [8.89, 7.587, 24.15], [8.89, 6.114, 22.759], [3.666, 0.329, 21.049], [9.021, 1.42, 20.499], [4.377, 4.37, 12.311], [7.955, 8.246, 17.518], [5.855, 9.095, 17.134], [5.551, 7.02, 20.548], [3.132, 7.325, 12.713], [9.626, 0.945, 15.751], [0.695, 10.497, 13.831], [0.06, 7.886, 20.429], [4.362, 0.645, 16.445], [2.437, 7.274, 16.061], [2.23, 0.614, 12.267], [6.077, 9.801, 14.675], [9.284, 9.007, 13.63], [5.558, 2.833, 15.805], [7.646, 0.183, 13.277], [7.846, 8.342, 15.26], [0.535, 7.779, 13.172], [10.065, 8.432, 17.764]]}, "structure_after_r2SCAN": {"cell_angstrom": [10.5, 10.5, 30.0], "elements": "O O O O O O Si O Si Si Si O O O O O Si Si Si O O O O O O Si Si Si O O O Si O O O O Si O O O O Si O O O O Si Si O O Si Si O O Si O O O O O Si Si Si Si O O O Si O O O Si O O Hf O O Hf Hf Hf O O O Hf O O O O Hf O O O Hf O O Hf O O O O Hf O Hf O O Hf O O O O O O Hf Hf Hf O Hf Hf O O O Hf Hf O Hf O O O Hf O Hf O O O O O O O O Hf Hf O O Hf Cs Dy O Dy O O O O O Cs Dy Dy Dy Dy O O O O", "tags": "010001100100101110101101100111011110100001101111011100001100000110101010222211121121122122122121222111221222211122111111122211121211212121222211111111111111111111", "positions_angstrom": [[2.609, 7.785, 8.462], [7.778, 7.04, 9.905], [5.663, 5.964, 8.679], [4.306, 8.141, 6.513], [8.296, 1.01, 6.35], [8.536, 5.209, 14.138], [5.868, 1.809, 9.682], [8.242, 5.737, 7.674], [5.286, 4.387, 8.612], [1.031, 0.755, 15.098], [10.488, 8.053, 6.627], [6.395, 3.799, 7.603], [2.079, 2.85, 12.397], [2.153, 3.563, 5.893], [5.619, 3.445, 9.879], [2.264, 0.201, 8.349], [1.178, 4.115, 11.997], [8.825, 5.439, 6.187], [1.245, 8.064, 9.367], [3.838, 4.085, 7.95], [4.299, 1.356, 9.71], [1.871, 5.452, 12.62], [0.274, 1.742, 6.183], [6.612, 1.41, 11.073], [5.758, 7.154, 11.619], [6.728, 1.001, 6.68], [0.624, 3.317, 6.428], [4.882, 8.01, 12.72], [2.148, 1.968, 15.068], [0.693, 9.522, 10.003], [6.477, 1.127, 8.308], [3.649, 10.412, 9.281], [5.612, 7.636, 14.18], [8.175, 7.665, 12.492], [5.963, 1.612, 13.782], [6.797, 8.0, 7.698], [0.16, 3.297, 9.518], [1.538, 8.068, 6.11], [9.853, 0.628, 8.378], [2.889, 5.972, 6.438], [6.051, 10.086, 6.256], [1.811, 7.039, 12.254], [0.965, 1.7, 10.075], [4.785, 4.361, 5.534], [4.942, 9.605, 12.834], [1.147, 4.27, 10.393], [6.068, 0.353, 17.215], [0.8, 0.394, 9.12], [9.567, 6.902, 5.889], [9.168, 3.193, 9.884], [7.364, 6.799, 11.436], [8.609, 4.365, 12.752], [9.976, 4.324, 5.858], [4.895, 9.647, 8.578], [7.15, 6.618, 8.491], [6.222, 2.207, 5.696], [7.665, 1.141, 20.676], [1.424, 7.161, 10.681], [7.487, 4.775, 5.424], [0.604, 3.731, 7.982], [3.409, 4.463, 6.416], [5.507, 8.925, 7.26], [6.265, 3.812, 5.982], [7.133, 1.53, 12.611], [3.137, 9.838, 10.672], [0.049, 7.833, 8.279], [10.163, 4.086, 12.534], [2.859, 7.511, 6.878], [7.904, 2.917, 12.942], [9.984, 9.557, 6.278], [7.631, 5.21, 11.74], [9.77, 0.587, 6.771], [9.407, 3.883, 22.238], [2.414, 9.134, 22.245], [7.657, 10.548, 22.724], [4.157, 1.488, 24.253], [7.705, 6.42, 16.8], [3.045, 1.681, 16.778], [2.468, 1.727, 20.39], [5.909, 2.635, 23.826], [7.887, 3.679, 16.732], [2.325, 5.4, 18.644], [4.163, 9.179, 24.204], [1.102, 9.649, 18.533], [4.11, 3.411, 17.103], [2.41, 6.412, 22.436], [7.66, 6.738, 24.248], [7.662, 5.776, 20.607], [7.659, 5.297, 22.722], [2.41, 3.884, 22.241], [9.03, 3.298, 19.039], [5.912, 3.881, 22.24], [4.158, 10.547, 22.727], [7.956, 8.157, 19.493], [9.409, 9.132, 22.242], [5.788, 1.9, 20.272], [0.661, 6.738, 24.25], [5.908, 1.16, 22.438], [7.66, 1.489, 24.248], [9.523, 5.859, 18.632], [9.272, 2.174, 17.033], [2.394, 0.989, 18.565], [9.408, 2.635, 23.824], [4.16, 3.93, 24.198], [0.628, 5.682, 20.644], [2.411, 7.883, 23.828], [2.41, 1.162, 22.437], [0.659, 1.49, 24.251], [4.161, 6.736, 24.249], [0.82, 2.933, 20.17], [6.22, 3.551, 19.126], [0.53, 3.23, 17.259], [0.659, 10.549, 22.726], [4.16, 5.297, 22.722], [9.414, 7.05, 20.291], [5.868, 4.98, 15.02], [4.368, 4.558, 18.767], [10.961, 4.386, 18.843], [3.915, 3.09, 20.058], [9.742, 0.741, 18.453], [7.347, 1.152, 16.579], [5.91, 7.884, 23.824], [2.409, 2.635, 23.826], [0.658, 9.18, 24.202], [7.641, 4.916, 18.292], [2.708, 8.387, 18.804], [0.73, 0.381, 20.607], [9.409, 1.159, 22.436], [2.262, 6.927, 20.047], [5.908, 9.132, 22.239], [7.19, 6.422, 14.868], [5.794, 5.962, 18.488], [5.91, 6.409, 22.434], [1.716, 10.447, 16.392], [7.657, 9.181, 24.198], [5.73, 0.764, 18.704], [7.659, 3.932, 24.2], [4.101, 6.037, 20.541], [0.656, 3.931, 24.197], [0.659, 5.299, 22.723], [9.41, 7.884, 23.827], [9.41, 6.411, 22.436], [4.175, 0.617, 20.751], [9.571, 1.687, 20.195], [4.604, 4.375, 12.386], [8.364, 8.443, 17.229], [6.283, 9.309, 16.896], [6.062, 7.257, 20.232], [3.359, 7.458, 12.624], [10.022, 1.193, 15.496], [0.948, 10.54, 13.646], [0.532, 8.191, 20.039], [4.815, 0.864, 16.232], [2.549, 7.236, 15.74], [2.18, 0.789, 11.952], [6.335, 9.868, 14.465], [9.518, 9.054, 13.385], [6.086, 2.98, 15.57], [7.947, 0.186, 13.054], [8.174, 8.51, 15.035], [0.78, 7.806, 13.191], [10.478, 8.631, 17.388]]}, "notes_on_the_results": {"known_limit": "Where our DFT code holds a lanthanide's 4f shell in the core, it uses pslibrary's PAW files with an added f projector. That projector was set by agreement with VASP, so a repeat in VASP isn't wholly independent. "}, "run_times": ["melt and quench of 2 cells with the learned potential PET-MAD, 64 runs (162 atoms): 1,912 to 5,877 s each on 4 vCPUs (AMD EPYC, Intel Xeon).", "r²SCAN relaxation in our DFT code, 126 runs (162 atoms): 134 to 1,678 s each on 16 vCPUs (AMD EPYC, Intel Xeon).", "HSE06 single point in our DFT code, 4 runs (162 atoms): 499 to 772 s each on 16 vCPUs (AMD EPYC)."]}